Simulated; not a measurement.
{"step": "CoCl* → Co* + Cl*", "covered_by": "Co*, 3 in the cell, or 2.7 a nm²", "face": "CoSi₂(111)", "about": "Part of a network of reactions for the thermal atomic layer deposition of CoSi2 on itself. The slab was cut from the crystal at rev-vdW-DF2's lattice (a = 5.349 Å), and is 10.7 Å thick, with its lowest 50% of atoms held and Si outermost. In rev-vdW-DF2 it had the lowest surface energy of 18 endings of 9 low-index faces that aren't polar, each in its smallest cell, at chemical potentials midway between those of the film's equilibria with its two neighbouring solids. In rev-vdW-DF2's tests of this slab with Cl, CO and an adatom, a finer k-mesh than the energies' moved an energy of adsorption by up to 0.02 eV (1.6%), a wider cell (where the site was the same) by 0.01 eV (1.2%), and more held layers by 0.09 eV (7.5%), where the percentages are of those energies' mean size.", "method": "Plane-wave PAW DFT in our DFT code. rev-vdW-DF2 made the structures and vibrations, from starts that learned potentials proposed, and r²SCAN+rVV10, optB88-vdW and RPBE are single points on those structures. optB88-vdW is close kin to rev-vdW-DF2, so their agreement shows little. RPBE has no dispersion, so it binds large fragments too weakly, to the slab and to each other. A star marks what is adsorbed. Energies are electronic, with no zero-point energy unless they say so. PET-MAD ran with D3 dispersion. The slab is Co36Si72, with its lowest 54 atoms held, in a cell of 1.12 nm² by 27.5 Å, with a dipole correction. Its k-mesh is 2×2 shifted for structures and 3×3 shifted for energies, which are extrapolated from a Gaussian smearing of 0.2 eV. Each energy had a search for lower electronic states. rev-vdW-DF2's also tested for a magnet, and the other methods have spin only where it found one. In a bond or a structure the slab's atoms are marked (s) and the layer's (l), and z is from the slab's highest atom under the layer alone. Atoms count as bonded within 1.22 times the sum of their covalent radii plus 0.1 Å, and hollows of different stacking aren't told apart. Wavenumbers are with the slab held still, so by the reduced mass the stretch of a bond to one of its atoms is too low, by up to about half where that atom is much the lighter. The layer is held still too, so the stretch of a heavy atom's bond to one of its light atoms can be several times too low. The layer serves as the surface. Its atoms stay near their places in the lowest arrangement found in which all touch the slab, and none of the slab's moves by over about 1.8 Å. Each energy is taken against that layer alone. Whatever the equation names is added to the whole layer. Whether such a layer would form, or last at a process's temperature, isn't tested here. Each reactant and product is at its lowest found, in a cell of its own with the whole layer.", "the_layer_alone_in_rev-vdW-DF2": {"copies_by_their_bonds": {"Co to 3 Co and 4 Si": 3}}, "search": "The learned potential PET-MAD began 18 scans and 40 guesses with the bonds half made, and refined the lowest. DFT tried 2 of its lowest paths, and a lower one may exist. Moves between sites are taken to be faster than the step.", "known_errors": ["Against 15 barriers of small molecules on Ru, Rh, Ir and NiAl, derived from measurements (three are those of functionals that match molecular beams, one of them RPBE), the mean absolute error was 0.41 eV (46% of the mean size) in rev-vdW-DF2, 0.50 (55%) in r²SCAN+rVV10, 0.35 (39%) in optB88-vdW and 0.16 (18%) in RPBE. On average rev-vdW-DF2 put the 7 from the gas 0.56 eV (77%) too low, the 5 splittings on the surface 0.29 eV (31%) too low and the 3 recombinations 0.28 eV (22%) too high. In rev-vdW-DF2, 29 differences between them of over 0.2 eV (0.87 on average) were 58% off, and 86% had the right sign. So rev-vdW-DF2 missed our pass mark (0.2 eV and 25%, with differences under 50% off and 85% right in sign). RPBE met it. Trends between faces are barely tested. No measured case had a halogen, a precursor or a large ligand, or was on Mo or a silicide.", "In all 26 whole reactions that were checked against tabulated enthalpies (of metal halides, carbonyls and RuO₄), all four methods put the way from the gaseous precursor to the film too far uphill, by a mean 1.6 to 1.9 eV a molecule (47% to 57% of the mean size). Their spread doesn't show this error, and how it's shared among the steps is unknown.", "That check is of clean faces. Among spectators only two values were checked, water's binding among O on Ru and CO's barrier to burning among O on Rh (with 0.44 of a layer, against the measured 0.5), and the mean absolute error was 0.18 eV (20% of the mean size) in rev-vdW-DF2, 0.33 (37%) in r²SCAN+rVV10, 0.18 (21%) in optB88-vdW and 0.27 (30%) in RPBE. These are too few for a pass.", "A lower arrangement may exist. A fragment that is no step's reactant has seldom had such a start.", "Of 161 random states and tops on covered faces, a search twice as long from another seed found one lower by over 0.1 eV for 29 (18%), by 1.12 eV at most, and only a higher one for 25. It found one for 1 of the 2 that had none.", "In 14 random cases with no spin in the narrower cells, VASP's r²SCAN+rVV10 gave the saddles' heights over their two ends within 0.008 eV of this program's on average (1.0% of their mean size), and 0.04 eV at worst."], "outcome": "The top is a saddle that was converged on DFT's forces, with a negative curvature along its mode. DFT relaxations from its two sides gave the structures before and after it. Those could stop at 0.05 eV/Å, so either may be a shelf and no true minimum.", "top_above_the_reactants_eV": {"covered": {"rev-vdW-DF2": 0.12, "r²SCAN+rVV10": 0.06, "optB88-vdW": 0.1, "RPBE": 0.03, "range": "0.09 eV, of values near zero (0.06 eV without RPBE)"}, "clean": {"r²SCAN+rVV10": 0.17, "optB88-vdW": 0.46, "RPBE": 0.52}}, "top_above_the_products_eV": {"covered": {"rev-vdW-DF2": 0.05, "r²SCAN+rVV10": -0.14, "optB88-vdW": 0.07, "RPBE": 0.01, "range": "0.21 eV, of values near zero (0.21 eV without RPBE)"}, "clean": {"r²SCAN+rVV10": 0.51, "RPBE": 0.5}}, "reaction_energy_eV": {"covered": {"rev-vdW-DF2": 0.07, "r²SCAN+rVV10": 0.2, "optB88-vdW": 0.03, "RPBE": 0.02, "range": "0.18 eV, of values near zero (0.17 eV without RPBE)", "signs": "too near zero to tell"}, "clean": {"rev-vdW-DF2": -0.01, "r²SCAN+rVV10": -0.33, "optB88-vdW": 0.01, "RPBE": 0.02}}, "rise_of_the_top_from_the_clean_face_eV": {"r²SCAN+rVV10": 0.01, "optB88-vdW": -0.25, "RPBE": -0.27, "signs": "too near zero to tell"}, "rates": {"about": "By transition-state theory, at kT/h over the highest in free energy of the top and the two sides, with no tunnelling, diffusion or count of equivalent paths. Where two fragments meet, a constant is per site, and is to be multiplied by both coverages. The adsorbate's atoms vibrate harmonically on a rigid slab, with imaginary modes and those under 50 cm⁻¹ raised to that, which understates the entropy of what is loosely bound. They leave out the layer's own vibrations and the entropy of its arrangements.", "°C": [200, 300, 400], "forward": {"rev-vdW-DF2_zero_point_change_to_the_top_eV": 0.0, "rev-vdW-DF2_prefactor_over_the_top_at_300_°C_per_s": "3.6e+12", "log10_rate_constant_per_s": {"rev-vdW-DF2": [11.3, 11.5, 11.7], "r²SCAN+rVV10": [10.7, 11.2, 11.5], "optB88-vdW": [11.6, 11.7, 11.9], "RPBE": [12.3, 12.3, 12.4], "range": [1.6, 1.1, 0.9], "range_without_RPBE": [0.9, 0.5, 0.4]}}, "backward": {"rev-vdW-DF2_zero_point_change_to_the_top_eV": -0.01, "rev-vdW-DF2_prefactor_over_the_top_at_300_°C_per_s": "4.4e+12", "log10_rate_constant_per_s": {"rev-vdW-DF2": [12.2, 12.3, 12.3], "r²SCAN+rVV10": [13.0, 13.1, 13.1], "optB88-vdW": [12.0, 12.1, 12.2], "RPBE": [12.6, 12.6, 12.6], "range": [1.0, 1.0, 0.9], "range_without_RPBE": [1.0, 1.0, 0.9]}}}, "in_rev-vdW-DF2": {"apart": {"CoCl*": "Co to 3 Co and 4 Si; Cl to 1 Co", "Co*": "Co to 3 Co and 4 Si", "Cl*": "Cl to 1 Co and 1 Si"}, "along_the_path": {"before": {"eV_against_the_top_on_the_structures_mesh": -0.14, "parting_Co1–Cl2_Å": 2.37, "bonded": "Co to 3 Co and 4 Si; Cl to 1 Co"}, "top": {"eV_against_the_top_on_the_structures_mesh": 0.0, "parting_Co1–Cl2_Å": 3.35, "bonded": "Co to 3 Co and 4 Si; Cl to 1 Co"}, "after": {"eV_against_the_top_on_the_structures_mesh": -0.04, "parting_Co1–Cl2_Å": 4.24, "bonded": "Co to 3 Co and 4 Si; Cl to 1 Co"}}, "at_the_top": {"bonds_to_the_slab_Å": {"Co1–Si(s)": [2.23, 2.27, 2.28, 2.28], "Co1–Co(s)": [2.54, 2.56, 2.56], "Cl2–Co(l)": [2.17]}, "bader_charge_e": -0.71, "bader_charges_e": {"Co1": -0.22, "Cl2": -0.5}, "work_function_eV": {"the_layer_alone": 4.92, "with_it": 5.34}, "moment_of_the_cell_μB": {"the_layer_alone": 2.09, "with_it": 1.73}, "wavenumbers_cm-1": "38i 45 191 204 215 272", "structure_Å": "Co1 0.00 0.00 0.18; Cl2 -1.26 2.31 2.25; Si(s) 0.00 -0.02 -2.05; Co(s) -1.91 -1.13 -1.09; Co(s) 1.86 -1.12 -1.14; Co(s) -0.03 2.15 -1.20; Si(s) -0.09 -2.24 -0.21; Si(s) -1.96 1.04 -0.35; Si(s) 1.90 1.10 -0.43; Co(l) -1.80 3.22 0.36"}}, "notes": ["The equation's Co* is a further atom on the whole layer, which is often bound more weakly than the layer's own, and its coverage isn't the layer's.", "Where a top lies below the reactants or the products, the barrier is only the rise to the higher of those."], "doubts": ["Some of these results are doubtful; see the notes after them."], "notes_on_the_results": {"doubts": ["CoCl* has a moment in r²SCAN+rVV10 that differs from rev-vdW-DF2's by over 2 μB, so that energy may include the slab's own magnetism.", "CoCl* had the program's warning on its electronic state: unconfirmed state.", "Co* has a moment in r²SCAN+rVV10 that differs from rev-vdW-DF2's by over 2 μB, so that energy may include the slab's own magnetism.", "Cl* has a moment in r²SCAN+rVV10 that differs from rev-vdW-DF2's by over 2 μB, so that energy may include the slab's own magnetism.", "The top has a moment in r²SCAN+rVV10 that differs from rev-vdW-DF2's by over 2 μB, so that energy may include the slab's own magnetism.", "The top had the program's warning on its electronic state: unconfirmed state.", "The layer alone has a moment in r²SCAN+rVV10 that differs from rev-vdW-DF2's by over 2 μB, so that energy may include the slab's own magnetism."]}, "run_times": ["a search for a fragment's layers with the learned potential PET-MAD (134 atoms): 1,951 s on 16 vCPUs (AMD EPYC).", "anneals by molecular dynamics, and relaxations with a learned potential, and not DFT (111 atoms): 130 s on one shared H100.", "relaxations with a learned potential, and not DFT (111 atoms): 1 s on one shared H100.", "rev-vdW-DF2 relaxation of a slab in our DFT code, 3 runs (111 atoms): 163 to 246 s each on 16 vCPUs (AMD EPYC).", "rev-vdW-DF2 single point on a slab in our DFT code, with a search for lower electronic states, 2 runs (111 to 113 atoms): 543 to 992 s each on 32 vCPUs (AMD EPYC, Intel Xeon).", "a search for a fragment's poses with the learned potential PET-MAD (113 atoms): 311 s on 16 vCPUs (Intel Xeon).", "a search for a step's saddles with the learned potential PET-MAD (113 atoms): 896 s on 16 vCPUs (AMD EPYC).", "rev-vdW-DF2 search for a saddle and its ends in our DFT code, with the learned potential PET-MAD choosing the steps (113 atoms): 7,403 s on 16 vCPUs (Intel Xeon).", "r²SCAN+rVV10 single point on a slab in our DFT code, with a search for lower electronic states, 2 runs (111 to 113 atoms): 398 to 539 s each on 32 vCPUs (AMD EPYC, Intel Xeon).", "optB88-vdW single point on a slab in our DFT code, with a search for lower electronic states, 2 runs (111 to 113 atoms): 260 to 2,391 s each on 32 vCPUs (AMD EPYC, Intel Xeon).", "RPBE single point on a slab in our DFT code, with a search for lower electronic states, 2 runs (111 to 113 atoms): 142 to 384 s each on 32 vCPUs (AMD EPYC).", "rev-vdW-DF2 single point on a slab in our DFT code, with a search for lower electronic states (111 atoms): 697 s on 16 vCPUs (Intel Xeon).", "rev-vdW-DF2 force constants of an adsorbate by finite differences in our DFT code (113 atoms): 1,424 s on 16 vCPUs (Intel Xeon)."]}